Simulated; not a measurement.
{"formula": "CaV(PO4)2", "space_group": "C2/m", "property": "altermagnetism and spin splitting", "method": {"name": "r²SCAN+U (U = 1 eV on V)", "program": "dft", "known_error": "Its classing of a given order agreed with a second analysis for all 137 antiferromagnets in our tests, so it is as sure as the calculated order and structure."}, "notes": ["These values belong to the calculated collinear order, which may well not be the real one, and another order would have others.", "In the calculated order, spins are opposed in half of the V–V pairs at 4.71 Å and in all at 5.22 Å. The real crystal's pattern can be another.", "The remaining notes are on the crystal's structure and ground state.", "r²SCAN+U can choose the wrong magnetic order, or give one to a crystal that really has none.", "A U can give moments to a compound with one d electron that really has none, as it does the metal SrVO₃, and VO₂, whose ions really pair."], "structure": {"cell": {"a": 7.852, "b": 5.22, "c": 7, "beta": 92.86}, "sites": [["Ca", "2a", 0, 0, 0], ["V", "2c", 0, 0, 0.5], ["P", "4i", 0.3641, 0, 0.7261], ["O", "4i", 0.2298, 0, 0.5554], ["O", "4i", 0.2889, 0, 0.9186], ["O", "8j", 0.0266, 0.2554, 0.2953]], "relaxed_in": "r²SCAN+U (U = 1 eV on V)", "starting_structure": "a calculated one from the Open Quantum Materials Database"}, "values": {"is_altermagnet": false, "largest_spin_moment_within_a_sphere_μB": 0.81}, "ground_state": {"method": "r²SCAN+U", "program": "dft", "energy_above_hull_meV_per_atom": 0, "magnetic_order": "antiferromagnetic"}, "notes_on_the_results": {"notes": ["It isn't an altermagnet, since a translation takes one spin's atoms to the other's, which makes the two spins' bands the same at every k-point. None of the orders that were searched is one."]}}